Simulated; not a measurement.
{"formula": "Cs2TiO(P2O7)", "space_group": "Pnma", "property": "Bader charges", "method": {"name": "r²SCAN, with Bader's analysis of the density", "program": "our DFT code", "known_error": "In our tests on over 100 crystals, our DFT code's and VASP's mean charges of an element differed by 0.01 e in the median, and by about 0.3 e at most, in perchlorates, where our DFT code's match a calculation with all the electrons."}, "notes": ["Sites are numbered by element in the order of the structure's list, and are given only where an element's atoms differ by 0.05 e or more.", "A Bader charge is not an oxidation state: in a salt it's usually smaller, and in an alloy it also counts how the atoms share the space.", "Our own script averages the atoms' charges, and gives any maximum of the density on a bond between two like atoms of a non-metal or metalloid to those atoms.", "The remaining notes are on the crystal's structure and ground state.", "In a wide-gap oxide of Ti, V, Nb, Ta, Mo or W, the gap in r²SCAN is typically 0 to 15% below the measured edge of absorption, by our tests."], "values": {"mean_charges_e": {"Cs": 0.92, "Ti": 2.28, "P": 3.87, "O": -1.48}, "charges_of_unlike_sites_e": {"O1": -1.62, "O2": -1.0, "O3": -1.57, "O4": -1.52, "O5": -1.53}, "mean_basin_volumes_Å3": {"Cs": 37.5, "Ti": 8.1, "P": 2.9, "O": 17.8}}, "structure": {"cell": {"a": 13.484, "b": 7.284, "c": 9.622}, "sites": [["Cs", "4c", 0.0907, 0.25, 0.126], ["Cs", "4c", 0.3963, 0.25, 0.9074], ["Ti", "4c", 0.2899, 0.25, 0.4786], ["P", "8d", 0.1555, 0.0472, 0.7247], ["O", "4c", 0.1548, 0.25, 0.7947], ["O", "4c", 0.4033, 0.25, 0.5423], ["O", "8d", 0.0525, 0.517, 0.6997], ["O", "8d", 0.2161, 0.5624, 0.8308], ["O", "8d", 0.2173, 0.0649, 0.5913]], "relaxed_in": "r²SCAN", "starting_structure": "a calculated one from the Materials Project"}, "ground_state": {"method": "r²SCAN", "program": "our DFT code", "energy_above_hull_meV_per_atom": 8, "magnetic_order": "none"}, "notes_on_the_results": {"notes": ["The basins leave out 2% of the cell, where the density is under 0.001 electrons per bohr³."]}, "run_times": {"this_property": ["Our DFT code, r²SCAN single point with Bader charges (52 atoms, 54 k-points): 44 s on 16 vCPUs (Intel Xeon)."]}}